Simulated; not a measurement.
{"formula": "CuAuSe4", "space_group": "P2_1/m", "property": "band gap's change with temperature", "method": {"name": "the non-adiabatic theory of Allen, Heine and Cardona, with r²SCAN's electrons and harmonic phonons from displaced atoms in a supercell, and a learned potential's thermal expansion", "program": "VASP 6.6.1, with our DFT code for the Born charges, the electronic permittivity and the expansion's effect on the gap; UPET 0.3.1 for the learned potentials; phonopy 4.13.0 to test the phonons; and our own scripts for the force constants, the longest polar waves, Fröhlich's estimate and the expansion", "known_error": "In our tests on tetrahedral group IV, III–V and II–VI semiconductors, 12 slopes near 300 K were typically 12% off measurement, mostly too gentle, and 15 zero-point shifts 40% off (most against the values in Miglio et al., arXiv:2011.12765), mostly too large in size, but other crystals may err far more: in LiH the method missed nearly all of the gap's measured fall from 0 to 300 K."}, "notes": ["The thermal expansion is by the quasi-harmonic approximation to first order, in the learned potential PET-OMAD, on a structure that the potential relaxed and DFT didn't. Its strains are put on the cell that is given, and DFT gives their effect on the gap.", "Such potentials' expansions are typically 10 to 20% off measurement, and sometimes far more, and they often err on which axis expands more.", "The phonons were calculated in one supercell, of 96 atoms and with one wave vector for its electrons, and interpolated to a mesh of 16×10×10, with a correction for longer polar waves.", "With Au, spin–orbit coupling can change an edge and its shift.", "Each shift, and each change of the cell, is from the static crystal, whose atoms are at rest. A band edge's shift is positive upward in energy. The edges' wave vectors are the ground state's, and a real or warm crystal may order its valleys otherwise. Excitons, spin–orbit coupling and the phonons' anharmonicity are left out.", "The real gap of some compounds of Cu widens with warming. If this is such a crystal, even the slope's sign may be wrong. After our tests, and with our DFT code, this method gave PbTe +0.03 meV/K in all and −0.08 at a fixed lattice, against a measured +0.3 to +0.5 (quoted in arXiv:1809.02643).", "Fröhlich's binding, αħω, is what the field of the polar phonons alone would give a carrier at its band edge, and is only for comparison. Its mass is the square of the mean of √m over directions and over the edge's bands, a polar phonon's energy from the edge.", "A band edge's k is in the reciprocal vectors of the cell that is given.", "The remaining notes are on the crystal's structure and ground state.", "r²SCAN puts Cu's and Ag's filled d levels too high, so such a compound's gap is typically 0.6 to 1.1 eV too narrow, and can close."], "caution": "Some of these results are doubtful; see the notes after them.", "values": {"slope_at_300_K_meV_per_K": null, "zero_point_shift_meV": null, "shift_at_300_K_meV": null}, "structure": {"cell": {"a": 4.488, "b": 7.453, "c": 8.124, "beta": 93.62}, "sites": [["Cu", "2e", 0.4605, 0.25, 0.3385], ["Au", "2a", 0, 0, 0], ["Se", "2e", 0.5676, 0.25, 0.632], ["Se", "2e", 0.6541, 0.25, 0.0675], ["Se", "4f", 0.1038, 0.4995, 0.3054]], "relaxed_in": "r²SCAN", "starting_structure": "a measured one from the Crystallography Open Database"}, "ground_state": {"method": "r²SCAN", "program": "our DFT code", "energy_above_hull_meV_per_atom": 0, "band_gap_eV": 0.11, "band_gap_with_spin_orbit_eV": 0.13, "magnetic_order": "none"}, "notes_on_the_results": {"notes": ["No value is given.", "In VASP's runs for the vibrations its gap is only 0.10 eV, which is under the 0.2 eV from which we trust the theory.", "The run's numbers follow all the same, and may be far off.", "At a fixed lattice, zero-point motion moves the valence edge (at a point near k = (0.51, 0, −0.42)) by +5 meV and the conduction edge (at Γ) by −14, and so the gap by −20.", "At 300 K these are +13, −52 and −65 meV.", "For comparison, the long-range field of polar phonons alone would bind a hole by 2 meV (α = 0.13, with ⟨√m⟩² = 0.63 electron masses), and an electron by 2 meV (α = 0.15, with ⟨√m⟩² = 0.5 electron masses).", "That is Fröhlich's αħω, with ε∞ = 16.1, ε₀ = 17.7 and a mean polar phonon of 13 meV.", "The phonons' mean energy is 17 meV.", "The atoms' root mean square displacements along one axis at 0 and 300 K are, in pm: Cu 5.3 and 13.1; Se 4.3 and 10.6; Au 3.4 and 9.7.", "The expansion changes the volume by +0.30% at 0 K and +1.61% at 300 K, by which temperature it has changed a by +0.80%, b by +0.28% and c by +0.64%.", "That would move the gap by −1 meV at 0 K and +30 meV at 300 K, with a slope of +0.093 meV/K.", "A second learned potential, PET-MAD, gives its own expansion, likewise of a structure that it relaxed, which moves the gap by 0 meV at 0 K and +15 meV at 300 K, with a slope of +0.049 meV/K.", "In all, the gap lies −21 meV from the static crystal's at 0 K, and −36 meV at 300 K.", "Near 300 K it changes by −0.101 meV/K: −0.194 by vibrations and +0.093 by expansion.", "With the static gap of 0.11 eV in r²SCAN, that leaves 0.07 eV at 300 K.", "None of these shifts is settled.", "Halving that mesh moves the shifts at 0 and 300 K by 3 and 1 meV, and the slope by 0.01 meV/K.", "The valence edge's shift was taken 0.02 Å⁻¹ from it, at the nearest point that the sums' meshes hold, which makes it less sure.", "The gap is narrower than any on which the supercell's one wave vector has been tested, so that may screen the vibrations wrongly.", "In VASP's runs for the vibrations, the gap between the wave vectors of the ground state's edges is 0.10 eV before any shift."]}, "run_times": {"this_property": ["Our DFT code, r²SCAN DFPT permittivity and Born charges with their ground state (12 atoms, 160 k-points, further k-points of its own for the field's response): 3.2 min on 16 vCPUs (AMD EPYC).", "The learned potential PET-OMAD, relaxation, and quasi-harmonic phonons in supercells (12-atom unit cell): 3.2 min on 4 vCPUs (AMD EPYC).", "Our DFT code, r²SCAN single point, 7 runs (12 atoms, 160 k-points): 31 to 32 s each on 4 vCPUs (AMD EPYC), summing to 3.7 min.", "Our DFT code, r²SCAN single point with band energies, 7 runs (12 atoms, 90 k-points): from 19 s (bands at 162 k-points) to 28 s (bands at 165 k-points) on 16 vCPUs (AMD EPYC), summing to 2.6 min.", "Our DFT code, r²SCAN single point with band energies (12 atoms, 90 k-points, bands at 1 k-point): 17 s on 4 vCPUs (AMD EPYC).", "The learned potential PET-MAD, relaxation, and quasi-harmonic phonons in supercells (12-atom unit cell): 3.9 min on 4 vCPUs (AMD EPYC)."]}}